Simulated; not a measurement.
{"title": "On amorphous AlOF, one Al atom takes 3 C₂H₅ in exchange for the surface's halide", "sort": "ligand exchange", "process": "A model of a step in thermal atomic layer etching. Materials and reagents are varied systematically, so this pair needn't be a known or workable etch.", "surface": "amorphous AlOF. The reacting atom is one of the top Al atoms, chosen for its bonds to F. As prepared it has 4 F and 2 O as neighbours, of which 1 F is terminal. But the starting surface here is a rebuilt form that a search found, 0.21 eV below the prepared one in r²SCAN+rVV10, in which the Al atom has 4 F and 2 O as neighbours. An O and an F have also traded sites about 5 Å from that atom, which gives 0.05 eV of that gain.", "notation": "Each energy is that of its equation's right side less the left, so it's negative where energy is released. What isn't in square brackets is a gas.", "series": [{"series": "On fluorides and fluorinated surfaces, a metal atom takes 3 C₂H₅ in exchange for the surface's halide", "what_changes": "the surface", "here": "amorphous AlOF"}, {"series": "On amorphous AlOF, one Al atom takes 3 of an anionic ligand in exchange for the surface's halide", "what_changes": "the ligand", "here": "C₂H₅"}, {"series": "On amorphous AlOF, one Al atom takes one C₂H₅ after another", "what_changes": "their number", "here": 3}, {"series": "On fluorides and fluorinated surfaces, a metal atom takes as many C₂H₅ as its valence", "what_changes": "the surface", "here": "amorphous AlOF"}], "method": {"slab": "The slab is the lowest of 16 melts that were quenched within about 25 ps by the learned potential PET-MAD with D3(BJ). Both its sides were relaxed in r²SCAN+rVV10 before its lowest atoms were held. For this record DFT relaxed all but the 50 held atoms of the slab's 108 (Al₃₆O₃₆F₃₆), in a periodic cell of 11.80 by 11.80 Å at 90° (1.39 nm²) that is 30 Å high.", "dft": "Plane-wave PAW DFT in our DFT code, with a cutoff of 570 eV (around which the plane waves fade out), the Γ point alone, Gaussian smearing of 0.02 eV and a dipole correction. Each gas is one molecule in a box, at the same cutoff. Structures were converged on r²SCAN+rVV10's own forces, to 0.03 eV/Å unless a doubt says otherwise, by our optimiser, in which a learned potential only chooses the next point. Each energy is then a single point with a search for lower electronic states, magnetic ones included. The values in HSE06-D3(BJ), rev-vdW-DF2, RPBE and ωB97M-V are such single points on r²SCAN+rVV10's structures, and not those methods' own minima or saddles. RPBE has no dispersion term, so can put a state that dispersion binds, as it does a large adsorbed molecule, far too high.", "search": "Each changed surface was searched with the potential PET-MAD-S 1.6, learned from r²SCAN without spin, with D3(BJ) added, in 432 to 672 relaxations from random starts, short hot dynamics, ligands placed anew and hops of anions. Only forms in which every ligand is whole and bonded to the reacting atom, and no other metal atom has moved by over 1.6 Å, were counted. Those counts include a deeper search, from new starts and with more moves of anions, for the starting surface, the surface with 2 C₂H₅ on its Al atom and 2 F fewer, the surface with 3 C₂H₅ on its Al atom and 3 F fewer and the surface without its Al atom and 3 F. The prepared surface stays the start unless DFT puts another form over 0.1 eV lower. For the surface with 3 C₂H₅ on its Al atom and 3 F fewer, DFT also relaxed a form that was found from another start. A further search began from a form of the state before that DFT had relaxed. The vacancy was also searched without the limit on moves. More starts were then made from these states' forms and their relatives' (with other ligands, or more or fewer, on this slab or a like one), and most were first relaxed and ranked with a second learned potential. Such a start led DFT to the given form of [the starting surface], [the surface with 3 C₂H₅ on its Al atom and 3 F fewer], [the surface without its Al atom and 3 F] and [the surface without its Al atom and 3 F, with its other metal atoms free to change sites]. This record's counts and times leave out that ranking, and the starts that weren't kept. Molecules' shapes and spins were searched with the learned potential OrbMol-v2. DFT relaxed the lowest one or few of each, and its own lowest is given. A lower form may exist."}, "known_errors": ["This sort missed our check against the temperatures at which chlorosilanes and TiCl₄ begin to etch fluoride powders, which tests only an order. Over 17 cases, the energy of an atom's whole removal from one flat face in r²SCAN+rVV10 put 28 of 38 like pairs (74%) in the measured order, where the mark was 75% and chance gives 50%. Those cases rest on seven slabs, and no other ligand or sort of surface was tested.", "A search with twice the effort and another seed led DFT to a form of one of the changed surfaces over 0.1 eV lower in 11 of 46 repeated cases (by up to 1.33 eV). Those repeats were made without any deeper search. On halides, slabs with 1.5 to 2.1 times the atoms changed 12 cases' energies by 0.076 eV on average (2.1% of their mean size), and by at most 0.22. VASP, on the same structures and where it found the same total moments, changed 26 cases' energies by 0.035 eV on average (1.3% of their mean size), and by at most 0.18. A finer k-mesh changed 24 cases' energies by 0.007 eV on average (0.2% of their mean size), and by at most 0.08.", "With two or more ligands on the atom, one search alone can miss a far lower form. ", "Molecules and crystals passed our check of the changes between like cases, against measured or tabulated enthalpies, which include the vibrations that these energies lack. r²SCAN+rVV10's mean errors, with their shares of the enthalpies' mean size, were 0.17 eV (5%) for 19 sublimations of halides, 0.10 eV (9%) for 13 gaseous dimers and adducts, 0.31 eV (33%) for 9 gas reactions that each exchange two to four F for Cl (half of it from InF₃ alone) and 0.33 eV (35%) for 4 reactions that form gaseous acetylacetonates. In the first two groups its values mostly lie above the enthalpies. On r²SCAN+rVV10's structures the four shares were 4, 8, 50 and 52% in HSE06-D3(BJ); 11, 10, 39 and 46% in rev-vdW-DF2; 43, 42, 41 and 53% in RPBE; 4, 5, 35 and 24% in ωB97M-V.", "Energies are electronic ones, extrapolated to no smearing, with no zero-point, thermal or entropy terms and no spin–orbit coupling. They hold for this slab and coverage, and the slab's size wasn't varied for this case.", "These are differences between minima. No barrier was calculated, nor any decomposition of the ligands, and each gas is the one written molecule, though some would condense or form larger ones."], "doubts": ["An amorphous surface has many unlike sites, and this is one site of one small model."], "values": [{"quantity": "energy to take up the last ligand from its acid", "definition": "[the surface with 2 C₂H₅ on its Al atom and 2 F fewer] + C₂H₆ → [the surface with 3 C₂H₅ on its Al atom and 3 F fewer] + HF", "eV": {"r²SCAN+rVV10": 3.9, "HSE06-D3(BJ)": 3.52, "rev-vdW-DF2": 3.31, "RPBE": 2.56, "ωB97M-V": 3.77}, "agreement": "The 4 methods with dispersion agree on the sign, and span 0.59 eV, or 15% of r²SCAN+rVV10's value. RPBE, without dispersion, has the same sign as r²SCAN+rVV10."}, {"quantity": "energy for the atom to leave with its ligands", "definition": "[the surface with 3 C₂H₅ on its Al atom and 3 F fewer] → [the surface without its Al atom and 3 F] + Al(C₂H₅)₃", "eV": {"r²SCAN+rVV10": 2.63, "HSE06-D3(BJ)": 2.71, "rev-vdW-DF2": 2.16, "RPBE": 0.48, "ωB97M-V": 2.57}, "agreement": "The 4 methods with dispersion agree on the sign, and span 0.55 eV, or 21% of r²SCAN+rVV10's value. RPBE, without dispersion, has the same sign as r²SCAN+rVV10."}, {"quantity": "energy for the atom to leave as its plain halide", "definition": "[the starting surface] → [the surface without its Al atom and 3 F] + AlF₃", "eV": {"r²SCAN+rVV10": 5.57, "HSE06-D3(BJ)": 5.24, "rev-vdW-DF2": 4.59, "RPBE": 2.79, "ωB97M-V": 5.41}, "agreement": "The 4 methods with dispersion agree on the sign, and span 0.98 eV, or 18% of r²SCAN+rVV10's value. RPBE, without dispersion, has the same sign as r²SCAN+rVV10."}, {"quantity": "energy of the whole removal from this site", "definition": "[the starting surface] + 3 C₂H₆ → [the surface without its Al atom and 3 F] + Al(C₂H₅)₃ + 3 HF", "eV": {"r²SCAN+rVV10": 11.83, "HSE06-D3(BJ)": 11.11, "rev-vdW-DF2": 10.58, "RPBE": 8.79, "ωB97M-V": 11.49}, "agreement": "The 4 methods with dispersion agree on the sign, and span 1.25 eV, or 11% of r²SCAN+rVV10's value. RPBE, without dispersion, has the same sign as r²SCAN+rVV10."}, {"quantity": "energy of the vacancy's healing", "definition": "[the surface without its Al atom and 3 F] → [the surface without its Al atom and 3 F, with its other metal atoms free to change sites]", "eV": {"HSE06-D3(BJ)": -0.72, "rev-vdW-DF2": -0.57, "RPBE": -0.14, "ωB97M-V": -0.73}}, {"quantity": "dimerisation energy of the product", "definition": "2 Al(C₂H₅)₃ → (Al(C₂H₅)₃)₂", "eV": {"r²SCAN+rVV10": -1.1, "HSE06-D3(BJ)": -1.04, "rev-vdW-DF2": -0.87, "RPBE": -0.08, "ωB97M-V": -1.0}, "agreement": "The 4 methods with dispersion agree on the sign, and span 0.23 eV, or 21% of r²SCAN+rVV10's value. RPBE, without dispersion, has the same sign as r²SCAN+rVV10."}, {"quantity": "energy to take up the last ligand from another reagent", "definition": "[the surface with 2 C₂H₅ on its Al atom and 2 F fewer] + Zn(C₂H₅)₂ → [the surface with 3 C₂H₅ on its Al atom and 3 F fewer] + ZnF(C₂H₅)", "eV": {"r²SCAN+rVV10": 2.58, "HSE06-D3(BJ)": 2.3, "rev-vdW-DF2": 2.04, "RPBE": 1.28, "ωB97M-V": 2.51}, "agreement": "The 4 methods with dispersion agree on the sign, and span 0.54 eV, or 21% of r²SCAN+rVV10's value. RPBE, without dispersion, has the same sign as r²SCAN+rVV10."}, {"quantity": "energy of the whole removal from this site by that reagent", "definition": "[the starting surface] + 3 Zn(C₂H₅)₂ → [the surface without its Al atom and 3 F] + Al(C₂H₅)₃ + 3 ZnF(C₂H₅)", "eV": {"r²SCAN+rVV10": 7.88, "HSE06-D3(BJ)": 7.46, "rev-vdW-DF2": 6.78, "RPBE": 4.94, "ωB97M-V": 7.7}, "agreement": "The 4 methods with dispersion agree on the sign, and span 1.10 eV, or 14% of r²SCAN+rVV10's value. RPBE, without dispersion, has the same sign as r²SCAN+rVV10."}], "notes": ["In the search for the surface with 2 C₂H₅ on its Al atom and 2 F fewer, the learned potential met a form 0.63 eV below its own lowest, in which a ligand was no longer bonded to the reacting atom, and which DFT didn't calculate. That form was passed over, so the state may be metastable.", "With 2 C₂H₅, 1 of the surface's own O has changed site. That state's energy includes this, on which the methods can differ much.", "In the search for the surface with 3 C₂H₅ on its Al atom and 3 F fewer, the learned potential met a form 1.72 eV below the given one, in which a ligand was no longer bonded to the reacting atom, and which DFT didn't calculate. That form was passed over, so the state may be metastable.", "With 3 C₂H₅, 1 of the surface's own O has changed site. That state's energy includes this, on which the methods can differ much.", "With 3 C₂H₅, the Al atom has moved 3.2 Å from its place in the rebuilt surface, and is already partly removed.", "Around the vacancy, 1 of the surface's own O has changed site. That state's energy includes this, on which the methods can differ much.", "The energies of leaving and removal are to the vacancy at the atom's own site. Adding the energy of healing gives them once its neighbours have moved."], "states": {"about": "All of these are r²SCAN+rVV10's, unless a key names another method. An atom's number is its place in the cell, and a bonded neighbour is any atom within about 1.3 times the sum of the covalent radii. A slab's gap and edges are those of the whole thin slab at its k-points, surface states and underside included, so they aren't the material's own. Where a molecule has no bound empty level, its LUMO is a state of its box. The dipole is the whole cell's, and is positive where its positive end is on top. Numbers differ from state to state. Positions are those of the reacting atom, its ligands and their bonded neighbours, or of the atoms around a vacancy, with the vacuum along +z.", "each": [{"state": "the starting surface", "formula": "Al₃₆O₃₆F₃₆", "other_starts_relaxed_by_dft_lie_higher_by_eV": [0.05, 0.17, 0.21], "bonded_neighbours_Å": {"Al1": "F51 1.67, F59 1.93, F38 1.97, F57 2.10, O92 1.83, O83 1.92"}, "bonds_that_tie_it_to_the_surface_Å": {"Al1": [1.83, 1.92, 1.93, 1.97, 2.1]}, "bader_charges_e": {"Al1": 2.63}, "gap_eV": {"r²SCAN+rVV10": 4.72, "HSE06-D3(BJ)": 5.81}, "band_edges_from_the_vacuum_eV": {"r²SCAN+rVV10": {"highest_filled": -8.17, "lowest_empty": -3.46}, "HSE06-D3(BJ)": {"highest_filled": -9.03, "lowest_empty": -3.23}}, "dipole_e_Å": -0.18, "positions_Å": "Al1 8.30 4.44 13.32; F38 10.25 4.76 13.24; F51 8.59 3.05 14.20; F57 8.59 6.01 14.68; F59 6.50 4.71 13.95; O83 7.48 3.70 11.75; O92 8.21 5.95 12.31"}, {"state": "the surface with 2 C₂H₅ on its Al atom and 2 F fewer", "formula": "Al₃₆C₄H₁₀O₃₆F₃₄", "other_starts_relaxed_by_dft_lie_higher_by_eV": [0.07, 0.17, 0.17, 0.17, 0.17], "bonded_neighbours_Å": {"Al1": "O90 1.82, O81 1.93, C114 1.96, C107 2.28, H109 1.97, F56 2.01"}, "bonds_that_tie_it_to_the_surface_Å": {"Al1": [1.82, 1.93, 2.01]}, "ligands'_bonds_to_metal_atoms_Å": ["C₂H₅: C107–Al1 2.28, C107–Al21 2.02", "C₂H₅: C114–Al1 1.96"], "rise_from_its_starting_place_Å": 0.09, "bader_charges_e": {"Al1": 2.5, "C107": -0.87, "C114": -0.64, "sum over the ligands": -1.52}, "gap_eV": {"r²SCAN+rVV10": 4.32, "HSE06-D3(BJ)": 5.22}, "dipole_e_Å": 0.06}, {"state": "the surface with 3 C₂H₅ on its Al atom and 3 F fewer", "formula": "Al₃₆C₆H₁₅O₃₆F₃₃", "other_starts_relaxed_by_dft_lie_higher_by_eV": [0.37, 0.68, 0.72, 0.72, 0.72, 0.73, 0.77, 0.77, 0.83], "bonded_neighbours_Å": {"Al1": "F38 1.84, C106 1.94, C113 1.96, C120 2.28"}, "bonds_that_tie_it_to_the_surface_Å": {"Al1": [1.84]}, "ligands'_bonds_to_metal_atoms_Å": ["C₂H₅: C106–Al1 1.94", "C₂H₅: C113–Al1 1.96", "C₂H₅: C120–Al1 2.28, C120–Al3 1.98"], "rise_from_its_starting_place_Å": 2.2, "bader_charges_e": {"Al1": 2.39, "C106": -0.73, "C113": -0.68, "C120": -0.8, "sum over the ligands": -2.21}, "gap_eV": {"r²SCAN+rVV10": 3.82, "HSE06-D3(BJ)": 4.69}, "band_edges_from_the_vacuum_eV": {"r²SCAN+rVV10": {"highest_filled": -6.67, "lowest_empty": -2.85}, "HSE06-D3(BJ)": {"highest_filled": -7.28, "lowest_empty": -2.59}}, "dipole_e_Å": 0.38, "positions_Å": "Al1 10.64 4.80 15.52; Al3 8.13 7.42 13.94; F38 10.96 5.47 13.83; C106 11.75 5.59 16.90; C107 11.65 7.11 17.09; H108 11.56 5.08 17.85; H109 12.78 5.31 16.64; H110 10.66 7.42 17.43; H111 12.37 7.47 17.82; H112 11.87 7.65 16.16; C113 10.42 2.92 15.03; C114 10.59 1.87 16.13; H115 9.50 2.77 14.45; H116 11.27 2.84 14.33; H117 9.79 1.94 16.86; H118 10.58 0.84 15.75; H119 11.54 2.00 16.64; C120 8.84 6.21 15.32; C121 8.05 6.21 16.63; H122 8.78 5.25 14.78; H123 9.83 6.67 15.44; H124 7.88 7.23 16.97; H125 7.08 5.73 16.48; H126 8.56 5.68 17.44"}, {"state": "C₂H₆", "formula": "C₂H₆", "bonded_neighbours_Å": {"H1": "C2 1.09"}, "bader_charges_e": {"H1": -0.02, "C2": 0.06}}, {"state": "HF", "formula": "HF", "bonded_neighbours_Å": {"H1": "F2 0.92"}, "bader_charges_e": {"H1": 0.72, "F2": -0.72}}, {"state": "the surface without its Al atom and 3 F", "formula": "Al₃₅O₃₆F₃₃", "other_starts_relaxed_by_dft_lie_higher_by_eV": [0.07, 0.2, 0.29, 0.48], "bonded_neighbours_Å": {"F53": "Al2 1.87, Al7 2.02, Al22 2.11", "F55": "Al20 1.65", "O79": "Al6 1.68, Al22 1.73", "F37": "Al30 1.81, Al2 2.04", "Al22": "O79 1.73, O78 1.76, O81 1.82, O70 1.88, F53 2.11", "Al2": "O77 1.79, O100 1.83, O98 1.85, F53 1.87, F37 2.04", "Al30": "O94 1.76, O83 1.76, F37 1.81, F41 1.97, F54 2.11", "Al7": "O77 1.74, O97 1.76, O70 1.77, O83 1.82, F53 2.02"}, "gap_eV": {"r²SCAN+rVV10": 4.29, "HSE06-D3(BJ)": 5.41}, "dipole_e_Å": -0.19, "positions_Å": "Al2 20.20 7.27 13.61; Al7 21.09 7.03 10.95; Al22 18.78 5.18 10.91; Al30 23.31 5.81 12.74; F37 21.96 6.26 13.87; F53 20.14 5.91 12.34; F55 18.23 4.63 14.16; O79 19.24 3.65 11.57"}, {"state": "Al(C₂H₅)₃", "formula": "AlC₆H₁₅", "bonded_neighbours_Å": {"Al1": "C9 1.96, C2 1.96, C16 1.96"}, "bader_charges_e": {"Al1": 2.32, "C2": -0.7, "C9": -0.7, "C16": -0.7}, "homo_lumo_gap_eV": {"r²SCAN+rVV10": 5.06, "HSE06-D3(BJ)": 5.73}, "positions_Å": "Al1 8.29 8.97 9.26; C2 8.39 8.06 7.52; C3 7.40 6.91 7.30; H4 9.42 7.70 7.38; H5 8.27 8.81 6.73; H6 6.36 7.25 7.37; H7 7.52 6.13 8.06; H8 7.52 6.43 6.33; C9 7.08 8.30 10.65; C10 7.03 9.12 11.95; H11 7.35 7.26 10.87; H12 6.07 8.22 10.22; H13 6.70 10.14 11.77; H14 8.01 9.19 12.41; H15 6.35 8.68 12.69; C16 9.44 10.52 9.62; C17 10.29 11.02 8.45; H18 10.08 10.27 10.47; H19 8.81 11.34 10.00; H20 10.95 10.24 8.07; H21 10.92 11.87 8.72; H22 9.67 11.34 7.61"}, {"state": "AlF₃", "formula": "AlF₃", "bonded_neighbours_Å": {"Al1": "F4 1.63, F3 1.63, F2 1.63"}, "bader_charges_e": {"Al1": 2.6, "F4": -0.87}}, {"state": "the surface without its Al atom and 3 F, with its other metal atoms free to change sites", "formula": "Al₃₅O₃₆F₃₃", "other_starts_relaxed_by_dft_lie_higher_by_eV": [0.17, 0.2, 0.35, 0.63, 0.95, 1.04], "bonded_neighbours_Å": {"Al34": "F50 1.65, O79 1.75, O88 1.78, O98 1.83", "F50": "Al34 1.65", "O88": "Al34 1.78, Al7 1.92, Al2 2.00, Al22 2.03", "O79": "Al34 1.75, Al6 1.76, Al22 1.91", "Al2": "O77 1.76, O98 1.86, O88 2.00, F54 1.80, F37 1.88", "F37": "Al30 1.85, Al2 1.88", "Al20": "F40 1.66, O81 1.78, O86 1.79, O98 1.84", "Al30": "O83 1.74, O94 1.74, F37 1.85, F41 1.93, F55 2.10"}, "gap_eV": {"r²SCAN+rVV10": 4.68, "HSE06-D3(BJ)": 5.76}, "dipole_e_Å": -0.18}, {"state": "(Al(C₂H₅)₃)₂", "formula": "Al₂C₁₂H₃₀", "other_starts_relaxed_by_dft_lie_higher_by_eV": [0.01], "bonded_neighbours_Å": {"Al1": "C9 1.97, C16 1.97, C2 2.12, C38 2.18", "Al23": "C31 1.97, C24 1.97, C38 2.12, C2 2.18"}, "bader_charges_e": {"Al1": 2.37, "Al23": 2.37, "C38": -0.84}}, {"state": "Zn(C₂H₅)₂", "formula": "ZnC₄H₁₀", "bonded_neighbours_Å": {"Zn1": "C2 1.93, C9 1.93"}, "bader_charges_e": {"Zn1": 0.78, "C9": -0.31}}, {"state": "ZnF(C₂H₅)", "formula": "ZnC₂H₅F", "bonded_neighbours_Å": {"Zn1": "F2 1.74, C3 1.90"}, "bader_charges_e": {"Zn1": 0.99, "F2": -0.72, "C3": -0.27}}]}, "run_times": ["r²SCAN+rVV10 relaxation in our DFT code, with the learned potential PET-MAD choosing the steps, 40 runs (104 to 126 atoms): 40 to 264 s each on 16 vCPUs (AMD EPYC, AMD EPYC 9755, Intel Xeon, Intel Xeon 6975P-C).", "r²SCAN+rVV10 single point in our DFT code, with a search for lower electronic states, 40 runs (104 to 126 atoms): 45 to 262 s each on 16 vCPUs (AMD EPYC, AMD EPYC 9755, AMD EPYC 9R45, Intel Xeon, Intel Xeon 6975P-C).", "search for low forms with the learned potential PET-MAD and D3(BJ), 15 runs (104 to 126 atoms): 757 to 4,035 s each on 16 vCPUs (AMD EPYC, Intel Xeon).", "search for low forms with the learned potential PET-MAD and D3(BJ) (108 atoms): 3,454 s on 32 vCPUs (AMD EPYC).", "rev-vdW-DF2 single point in our DFT code, with a search for lower electronic states, 5 runs (104 to 126 atoms): 74 to 127 s each on 16 vCPUs (AMD EPYC 9755, Intel Xeon).", "RPBE single point in our DFT code, with a search for lower electronic states, 5 runs (104 to 126 atoms): 40 to 77 s each on 16 vCPUs (AMD EPYC 9755, Intel Xeon).", "HSE06-D3(BJ) single point in our DFT code, with a search for lower electronic states, 5 runs (104 to 126 atoms): 12 to 21 s each on one H100.", "ωB97M-V single point in our DFT code, with a search for lower electronic states, 5 runs (104 to 126 atoms): 28 to 35 s each on one H100.", "search for a molecule's low forms with the learned potential OrbMol-v2, 7 runs (2 to 43 atoms): 11 to 380 s each on 8 vCPUs (AMD EPYC, Intel Xeon).", "r²SCAN+rVV10 relaxation of a molecule in our DFT code, with the learned potential OrbMol-v2 choosing the steps, 8 runs (2 to 44 atoms): 12 to 181 s each on 16 vCPUs (AMD EPYC, Intel Xeon).", "r²SCAN+rVV10 single point of a molecule in our DFT code, with a search for lower electronic states, 6 runs (2 to 22 atoms): 29 to 109 s each on 8 vCPUs (AMD EPYC).", "rev-vdW-DF2 single point of a molecule in our DFT code, with a search for lower electronic states, 6 runs (2 to 22 atoms): 18 to 58 s each on 8 vCPUs (AMD EPYC).", "RPBE single point of a molecule in our DFT code, with a search for lower electronic states, 6 runs (2 to 22 atoms): 9 to 29 s each on 8 vCPUs (AMD EPYC).", "HSE06-D3(BJ) single point of a molecule in our DFT code, with a search for lower electronic states, 3 runs (2 to 8 atoms): 19 to 24 s each on 8 vCPUs (AMD EPYC).", "ωB97M-V single point of a molecule in our DFT code, with a search for lower electronic states, 3 runs (2 to 8 atoms): 63 to 66 s each on 8 vCPUs (AMD EPYC).", "HSE06-D3(BJ) single point of a molecule in our DFT code, with a search for lower electronic states, 3 runs (9 to 22 atoms): 10 to 13 s each on one H200.", "ωB97M-V single point of a molecule in our DFT code, with a search for lower electronic states, 3 runs (9 to 22 atoms): 15 to 29 s each on one H200.", "r²SCAN+rVV10 single point of a molecule in our DFT code, with a search for lower electronic states, 2 runs (44 atoms): 118 to 167 s each on 16 vCPUs (AMD EPYC 9755, Intel Xeon).", "rev-vdW-DF2 single point of a molecule in our DFT code, with a search for lower electronic states (44 atoms): 42 s on 16 vCPUs (AMD EPYC).", "RPBE single point of a molecule in our DFT code, with a search for lower electronic states (44 atoms): 27 s on 16 vCPUs (Intel Xeon).", "HSE06-D3(BJ) single point of a molecule in our DFT code, with a search for lower electronic states (44 atoms): 202 s on 16 vCPUs (AMD EPYC 9755).", "ωB97M-V single point of a molecule in our DFT code, with a search for lower electronic states (44 atoms): 471 s on 16 vCPUs (AMD EPYC 9755)."]}